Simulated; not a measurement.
{"formula": "CsSrBrCl2", "space_group": "P4/mmm", "property": "relaxed structure and formation energy", "method": {"name": "r²SCAN+rVV10", "program": "dft"}, "notes": ["A learned potential took the relaxation's first steps, and DFT finished it. No distortion of lower symmetry was looked for, except any that an order of spins or orbitals brings, so the crystal may be unstable against one.", "The hull is built from a list of measured and predicted phases of these elements, in the same method. Most of those were relaxed by a learned potential and then loosely by DFT, which in a few left the potential's cell as it was.", "The formation energy is relative to bcc Cs, fcc Sr (ferromagnetic in r²SCAN+rVV10, unlike the real metal; the moments lower that metal by about 8 meV per Sr atom), solid Br₂ and Cl₂ molecules.", "Our list of phases has no other structure of this formula, so none was compared.", "The gap of a halide in r²SCAN+rVV10 is typically 25 to 35% too narrow, by our tests."], "values": {"formation_energy_eV_per_atom": -2.536, "energy_above_hull_meV_per_atom": 52, "cohesive_energy_eV_per_atom": 3.9, "band_gap_eV": 5.36, "gap_is_direct": false, "least_direct_gap_eV": 5.52, "density_g_per_cm3": 3.29, "volume_Å3_per_atom": 37.47, "magnetic_order": "none", "dimensions_of_bonding": 3, "is_polar": false, "nearest_neighbours_Å": {"Sr–Cl": 2.81, "Sr–Br": 2.97, "Cs–Br": 3.97}, "neighbours": {"Cs": "4 Br at 3.97 Å and 8 Cl at 4.09 Å [CsBr₄Cl₈ cuboctahedron]", "Sr": "4 Cl at 2.81 Å and 2 Br at 2.97 Å [SrCl₄Br₂ octahedron]", "Br": "2 Sr at 2.97 Å (180° apart) and 4 Cs at 3.97 Å", "Cl": "2 Sr at 2.81 Å (180° apart) and 4 Cs at 4.09 Å"}, "lowest_mixture_of_other_formulas": [{"formula": "CsSr2Cl5", "space_group": "P2_1/c", "share_of_atoms": 0.533, "formation_energy_eV_per_atom": -2.806, "structure_is_by_analogy": true}, {"formula": "CsBr", "space_group": "Pm-3m", "share_of_atoms": 0.267, "formation_energy_eV_per_atom": -2.06, "structure_is_from": "the Materials Project"}, {"formula": "SrBrCl", "space_group": "Pnma", "share_of_atoms": 0.2, "formation_energy_eV_per_atom": -2.713, "structure_is_from": "our own calculations"}], "energy_above_that_mixture_meV_per_atom": 52}, "structure": {"cell": {"a": 5.617, "c": 5.937}, "sites": [["Cs", "1a", 0, 0, 0], ["Sr", "1d", 0.5, 0.5, 0.5], ["Br", "1c", 0.5, 0.5, 0], ["Cl", "2e", 0, 0.5, 0.5]], "relaxed_in": "r²SCAN+rVV10", "before_relaxation": {"source": "a calculated one from the Alexandria database", "space_group": "P4/mmm", "cell": {"a": 5.717, "c": 6.06}, "sites": [["Cs", "1a", 0, 0, 0], ["Sr", "1d", 0.5, 0.5, 0.5], ["Br", "1c", 0.5, 0.5, 0], ["Cl", "2e", 0, 0.5, 0.5]]}}, "notes_on_the_results": {"notes": ["Through its 2 Br and 4 Cl, Sr shares corners with 6 Sr (Sr–Cl/Br–Sr 180°). That count leaves out Cs.", "No moments survive from a start with parallel spins.", "The band gap is indirect, from A to Γ. The least direct gap lies at Γ."], "on_the_method": {"known_error": "On compounds with a large volume per atom in our tests, it missed measured formation enthalpies by 0.06 eV per atom and volumes by 1.7% on average. Its competing phases and elements may have used any of our builds. Put on one zero, their energies agreed within 0.13 meV per atom in nine of ten, but about one magnetic run in fifty ended in another state."}}, "run_times": {"relaxation_and_ground_state": ["The learned potential PET-MAD, first guess at the structure, which DFT may not use (5 atoms): 13 s on 4 vCPUs (Intel Xeon).", "r²SCAN+rVV10 single point (5 atoms, 48 k-points, spin-polarised): 6 s on 4 vCPUs (Intel Xeon).", "r²SCAN+rVV10 relaxation, 2 runs (5 atoms): 7 s (200 k-points, 2 steps) and 12 s (48 k-points, 5 steps) on 4 vCPUs (Intel Xeon).", "r²SCAN+rVV10 single point with band energies, 2 runs (5 atoms, 48 k-points): 4 s (bands at 6 k-points) and 7 s (bands at 43 k-points) on 4 vCPUs (Intel Xeon).", "Together these used 3.3 vCPU-minutes."]}}